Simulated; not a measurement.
{"formula": "Li2HfTiPd2In2", "space_group": "P-4m2", "property": "Bader charges", "method": {"name": "r²SCAN, with Bader's analysis of the density", "program": "our DFT code", "known_error": "In our tests on over 100 crystals, our DFT code's and VASP's mean charges of an element differed by 0.01 e in the median, and by about 0.3 e at most, in perchlorates, where our DFT code's match a calculation with all the electrons."}, "notes": ["A Bader charge is not an oxidation state: in a salt it's usually smaller, and in an alloy it also counts how the atoms share the space.", "Our own script averages the atoms' charges, and gives any maximum of the density on a bond between two like atoms of a non-metal or metalloid to those atoms.", "The values leave out spin–orbit coupling.", "The remaining notes are on the crystal's structure and ground state.", "In an intermetallic compound, boride, carbide or silicide of a transition metal, the gap in r²SCAN can be too wide as well as too narrow."], "structure": {"cell": {"a": 4.527, "c": 6.411}, "sites": [["Li", "2g", 0, 0.5, 0.2626], ["Hf", "1a", 0, 0, 0], ["Ti", "1c", 0.5, 0.5, 0.5], ["Pd", "2g", 0, 0.5, 0.7454], ["In", "1b", 0.5, 0.5, 0], ["In", "1d", 0, 0, 0.5]], "relaxed_in": "r²SCAN", "starting_structure": "a calculated one from the Open Quantum Materials Database"}, "values": {"mean_charges_e": {"Li": 0.83, "Hf": 1.43, "Ti": 1.27, "Pd": -1.78, "In": -0.4}, "mean_basin_volumes_Å3": {"Li": 3.3, "Hf": 16.3, "Ti": 12.8, "Pd": 25.0, "In": 22.9}}, "ground_state": {"method": "r²SCAN", "program": "our DFT code", "energy_above_hull_meV_per_atom": 0, "magnetic_order": "none"}, "run_times": {"this_property": ["Our DFT code, r²SCAN single point with Bader charges (8 atoms, 256 k-points): 31 s on 4 vCPUs (Intel Xeon)."]}}